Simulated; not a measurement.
{"formula": "La3CoTe", "space_group": "P6_3/m", "property": "Bader charges", "method": {"name": "r²SCAN+rVV10, with Bader's analysis of the density", "program": "our DFT code", "known_error": "In our tests on over 100 crystals, our DFT code's and VASP's mean charges of an element differed by 0.01 e in the median, and by about 0.3 e at most, in perchlorates, where our DFT code's match a calculation with all the electrons."}, "notes": ["A Bader charge is not an oxidation state: in a salt it's usually smaller, and in an alloy it also counts how the atoms share the space.", "Our own script averages the atoms' charges, and gives any maximum of the density on a bond between two like atoms of a non-metal or metalloid to those atoms.", "Electrons between the atoms, as in an electride, count as an atom's unless the density has a maximum there.", "The values leave out spin–orbit coupling.", "The remaining notes are on the crystal's structure and ground state.", "r²SCAN+rVV10 can give a metal moments that are too large, or that the real one lacks, and can choose the wrong order."], "caution": "The crystal's structure or ground state is in some doubt; see the notes after the results.", "values": {"mean_charges_e": {"La": 0.9, "Co": -1.13, "Te": -1.57}, "mean_basin_volumes_Å3": {"La": 27.9, "Co": 20.9, "Te": 38.5}}, "structure": {"cell": {"a": 8.466, "c": 4.616}, "sites": [["La", "6h", 0.3549, 0.0745, 0.25], ["Co", "2a", 0, 0, 0.25], ["Te", "2c", "1/3", "2/3", 0.25]], "relaxed_in": "r²SCAN+rVV10", "starting_structure": "a calculated one from the Alexandria database"}, "ground_state": {"method": "r²SCAN+rVV10", "program": "our DFT code", "energy_above_hull_meV_per_atom": 50, "magnetic_order": "ferromagnetic"}, "notes_on_the_results": {"notes": ["The remaining notes are on the crystal's structure and ground state.", "The crystal's relaxation moved far from the starting structure.", "The crystal's relaxation began in space group P2_1/m with 10 atoms in the primitive cell, and ended within 0.03 Å of the higher symmetry of space group P6_3/m.", "The crystal lies 50 meV per atom above another structure of this formula, one built by analogy with a form of La₃CoSb, in space group Pnma."]}, "run_times": {"this_property": ["Our DFT code, r²SCAN+rVV10 single point with Bader charges (10 atoms, 336 k-points, spin-polarised): 11 min on 16 vCPUs (Intel Xeon)."]}}